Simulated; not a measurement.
{"formula": "Fe2Sn", "space_group": "Pnma", "property": "plasma frequency and Fermi velocity", "method": {"name": "r²SCAN", "program": "The DFT code and BoltzTraP2 26.3.1", "known_error": "In our tests on 28 metals, its plasma frequencies missed the measured ones by 13% in the median and were mostly too high, most of all in the magnets Fe and FeSn, at 1.7 and 2.6 times the measured."}, "notes": ["BoltzTraP2 interpolated the bands from 1314 irreducible k-points. The sums over the Fermi surface are at 300 K, without spin–orbit coupling. The plasma frequency is Drude's, unscreened. All electrons are taken to have one mean free path λ, which isn't calculated. Correlations that make electrons heavier are left out.", "These are the figures of the magnetic order that is given, and can change much with that order.", "The remaining notes are on the crystal's structure and ground state.", "r²SCAN puts the magnetic metals Cr, Fe and Co too low in energy beside many of their compounds, so one that has been made can seem unstable, most of all where that element is among its competing phases. r²SCAN puts grey tin, the reference for Sn, about 0.1 eV per atom too far below white tin, the metal (against the real difference in Mehl et al., arXiv:2010.07168). So a metal's formation energy can be about 0.1 eV too high for each Sn atom, as our fit to measured intermetallics also finds, with a wide scatter. That changes its energy above the hull only where elemental Sn is a competing phase.", "r²SCAN can give a metal moments that are too large, or that the real one lacks, and can choose the wrong order."], "caution": "The crystal's structure or ground state is in some doubt; see the notes after the results.", "values": {"plasma_frequency_eV": 4.55, "rms_fermi_velocity_1e5_m_per_s": 3.82, "resistivity_times_mean_free_path_1e-16_ohm_m2": 12.9, "lowest_plasma_frequency_eV": 4.33, "highest_plasma_frequency_eV": 4.92, "resistivity_times_mean_free_path_along_best_axis_1e-16_ohm_m2": 11.9, "resistivity_times_mean_free_path_along_worst_axis_1e-16_ohm_m2": 13.7, "spin_polarisation_of_current_percent": 70}, "structure": {"cell": {"a": 5.226, "b": 4.271, "c": 8.068}, "sites": [["Fe", "4c", 0.1662, 0.25, 0.2148], ["Fe", "4c", 0.127, 0.25, 0.5271], ["Sn", "4c", 0.1352, 0.25, 0.8714]], "relaxed_in": "r²SCAN", "starting_structure": "a guess, made by putting other elements into a known structure and scaling its cell"}, "ground_state": {"method": "r²SCAN", "program": "dft", "energy_above_hull_meV_per_atom": 196, "magnetic_order": "ferromagnetic"}, "notes_on_the_results": {"notes": ["The plasma frequency is 4.92 eV along b, 4.39 along a and 4.33 along c, with a root mean square of 4.55.", "The resistivity times λ is 11.9 × 10⁻¹⁶ Ω m² along b, 13.2 along c and 13.7 along a, with a harmonic mean of 12.9.", "The mean plasma frequency is 4.20 eV for the majority spin and 1.76 eV for the minority spin, which add in squares. In these sums the two spins have 0.16 and 0.65 states per eV and atom, with root-mean-square velocities of 7.83 and 1.65 × 10⁵ m/s. With one relaxation time, the current's spin polarisation is 70%, in favour of the majority spin.", "The remaining notes are on the crystal's structure and ground state.", "The crystal's relaxation moved far from the starting structure.", "Another structure of this formula, one from the Materials Project in space group Cmcm, lies 21 meV per atom below the crystal."]}, "run_times": {"this_property": ["r²SCAN single point with band energies, 11 runs (12 atoms, 500 k-points, spin-polarised): from 29 s (bands at 90 k-points) to 55 s (bands at 329 k-points) on 16 vCPUs (AMD EPYC), summing to 7.9 min.", "BoltzTraP2, band interpolation and Boltzmann transport, 4 runs (12 atoms): from 18 s (17 bands, 90 irreducible k-points) to 27 s (19 bands, 1,314 irreducible k-points) on 4 vCPUs (AMD EPYC), summing to 86 s.", "Together these used 2.2 vCPU-hours."]}}